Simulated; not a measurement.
{"formula": "SrZn2WN4", "space_group": "I-42m", "property": "orbital make-up of the electronic states", "method": {"name": "r²SCAN, with Löwdin's projections of the states", "program": "our DFT code", "known_error": "In our tests on 61 crystals, our DFT code and VASP agreed within 0.05 eV on a centre and 1 point on a share nine times in ten, but another choice of orbitals often changes a share by 10 to 60% of itself, and typically moves a centre by 0.1 eV, or by 0.3 for an early metal's d and 0.7 for a metal's p."}, "notes": ["Our DFT code projects the states on free atoms' orbitals, made orthogonal by Löwdin's method, and our own script averages over energy, so counts and shares are approximate.", "A shell's centre is the mean energy of the middle 80% of its filled states, over all its element's atoms, and its marks are the means around their 10% and 90% points. Its count includes its share of the bonds, so a formally empty shell has one too.", "What a shell has below the lowest energy that is counted, as in the 2s bands of N, O and F, is left out, so its count can be short.", "In our tests against measurement (in arXiv:1505.05245 and arXiv:2007.11150), r²SCAN put the d states of Zn and Cd 1.6 to 3.2 eV too high.", "Energies are from the valence-band top, and states are counted down to −12 eV, or −17 for Zn 3d. A shell may have gaps between its marks, so its centre is a mean and needn't be a level. Weight in a distant band can pull a mark far out, and the centre too.", "The shares of the highest filled and the lowest empty state are means over any states that are degenerate with them. Those within 0.3 eV can differ, since a flatter band nearby can outweigh that state.", "The rest of the states lies in shells that aren't named, such as most elements' outer s, or in no orbital, as between the atoms. Most metals' empty p shells aren't projected on, so their neighbours' counts and shares take in part of that weight.", "The empty d shell of Sr is projected on for the shares, and not for the counts.", "The d shell of Sr is wide enough to take in part of the neighbours' states, so its weight in the filled states can be too high.", "These states are calculated without spin–orbit coupling, which would split W 5d.", "The remaining notes are on the crystal's structure and ground state.", "The gap in r²SCAN is typically 20 to 30% too narrow, by our tests."], "structure": {"cell": {"a": 5.345, "c": 7.589}, "sites": [["Sr", "2a", 0, 0, 0], ["Zn", "4d", 0, 0.5, 0.25], ["W", "2b", 0, 0, 0.5], ["N", "8i", 0.1998, 0.1998, 0.3548]], "relaxed_in": "r²SCAN", "starting_structure": "a calculated one from the Alexandria database"}, "values": {"filled_shells": {"Zn 3d": {"electrons_per_atom": 10.0, "centre_eV": -6.09, "lower_mark_eV": -6.5, "upper_mark_eV": -4.8}, "W 5d": {"electrons_per_atom": 3.6, "centre_eV": -3.76, "lower_mark_eV": -5.8, "upper_mark_eV": -2.0}, "N 2p": {"electrons_per_atom": 4.5, "centre_eV": -2.56, "lower_mark_eV": -5.6, "upper_mark_eV": -0.5}}, "shares_within_0.3_eV_of_the_valence_band_top_percent": {"N 2p": 86, "Zn 3d": 7, "Sr 4d": 1, "W 5d": 1, "the rest": 4}, "shares_within_0.3_eV_of_the_conduction_band_bottom_percent": {"W 5d": 52, "N 2p": 8, "Sr 4d": 7, "the rest": 33}, "shares_of_the_highest_filled_state_percent": {"N 2p": 89, "Zn 3d": 6, "the rest": 4}, "shares_of_the_lowest_empty_state_percent": {"W 5d": 71, "Sr 4d": 9, "N 2p": 1, "the rest": 19}}, "ground_state": {"method": "r²SCAN", "program": "our DFT code", "energy_above_hull_meV_per_atom": 65, "magnetic_order": "none"}, "run_times": {"this_property": ["Our DFT code, r²SCAN single point with density of states, 2 runs (8 atoms, 7×7×7 k-mesh, 15×15×15 k-mesh for the density of states): 17 to 22 s each on 16 vCPUs (AMD EPYC).", "Of these, the runs added for the analysis of the shells (methods run: r²SCAN) used 4.5 vCPU-minutes.", "Of these, the runs added for the analysis of the band edges (methods run: r²SCAN) used 5.9 vCPU-minutes.", "A calculation may also rest on runs that weren't added for it."]}}